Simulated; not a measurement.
{"formula": "Zr3Cu8", "space_group": "Pnma", "property": "electric field gradients and quadrupole couplings", "method": {"name": "r²SCAN", "program": "dft", "known_error": "In our tests on 74 crystals, 83 quadrupole couplings of various elements lay typically 10% from the measured ones, and within 25% four times in five, though small ones can be far off."}, "notes": ["The gradients are for atoms at rest. Vzz is the tensor's principal value of largest size. A coupling is the size of eQVzz/h, for the isotope's tabulated quadrupole moment Q (Stone, IAEA, INDC(NDS)-0833, 2021). A site's number counts its element's sites in the structure's order."], "caution": "Some of these results are doubtful; see the notes after them.", "values": {"sites": {"Zr1": {"Vzz_1e21_V_per_m2": -2.71, "asymmetry": 0.17, "isotope": "91Zr", "quadrupole_coupling_size_MHz": 11.5, "highest_NQR_line_MHz": 3.44}, "Zr2": {"Vzz_1e21_V_per_m2": 1.99, "asymmetry": 0.99, "isotope": "91Zr", "quadrupole_coupling_size_MHz": 8.45, "highest_NQR_line_MHz": 2.24}, "Cu1": {"Vzz_1e21_V_per_m2": -0.83, "asymmetry": 0.32, "Vzz_axis": "at 52° to its shortest bond (to Cu)", "isotope": "63Cu", "quadrupole_coupling_size_MHz": 4.4, "highest_NQR_line_MHz": 2.24}, "Cu2": {"Vzz_1e21_V_per_m2": -0.98, "asymmetry": 0.95, "Vzz_axis": "towards a neighbouring Cu", "isotope": "63Cu", "quadrupole_coupling_size_MHz": 5.23, "highest_NQR_line_MHz": 2.98}, "Cu3": {"Vzz_1e21_V_per_m2": -1.64, "asymmetry": 0.17, "Vzz_axis": "towards a neighbouring Zr", "isotope": "63Cu", "quadrupole_coupling_size_MHz": 8.7, "highest_NQR_line_MHz": 4.37}, "Cu4": {"Vzz_1e21_V_per_m2": -2.17, "asymmetry": 0.28, "Vzz_axis": "at 26° to its shortest bond (to Cu)", "isotope": "63Cu", "quadrupole_coupling_size_MHz": 11.5, "highest_NQR_line_MHz": 5.83}, "Cu5": {"Vzz_1e21_V_per_m2": 2.54, "asymmetry": 0.65, "Vzz_axis": "at 76° to its shortest bond (to Cu)", "isotope": "63Cu", "quadrupole_coupling_size_MHz": 13.5, "highest_NQR_line_MHz": 7.2}, "Cu6": {"Vzz_1e21_V_per_m2": -3.27, "asymmetry": 0.41, "Vzz_axis": "towards a neighbouring Cu", "isotope": "63Cu", "quadrupole_coupling_size_MHz": 17.4, "highest_NQR_line_MHz": 8.92}}}, "structure": {"cell": {"a": 7.824, "b": 8.134, "c": 9.917}, "sites": [["Zr", "4c", 0.0385, 0.25, 0.0477], ["Zr", "8d", 0.0621, 0.5521, 0.6411], ["Cu", "4c", 0.1312, 0.25, 0.7658], ["Cu", "4c", 0.1766, 0.25, 0.5174], ["Cu", "4c", 0.2173, 0.25, 0.2757], ["Cu", "4c", 0.3839, 0.25, 0.8998], ["Cu", "8d", 0.1216, 0.5812, 0.1603], ["Cu", "8d", 0.1994, 0.4998, 0.9071]], "relaxed_in": "r²SCAN", "starting_structure": "a calculated one from the Materials Project"}, "ground_state": {"method": "r²SCAN", "program": "dft", "energy_above_hull_meV_per_atom": 0, "magnetic_order": "none"}, "notes_on_the_results": {"notes": ["By Löwdin's projections, Cu4's d orbitals hold 9.71 electrons, and dxy + dx²−y² − (dxz + dyz)/2 − dz² is 0.00, with z along the axis of Vzz; Cu5's d orbitals hold 9.70 electrons, and dxy + dx²−y² − (dxz + dyz)/2 − dz² is +0.01, with z along the axis of Vzz; Cu6's d orbitals hold 9.70 electrons, and dxy + dx²−y² − (dxz + dyz)/2 − dz² is −0.01, with z along the axis of Vzz. These counts move charge from anions to cations, so they compare only between sites with like neighbours, and to about 0.03 electron. A positive imbalance makes Vzz more positive, but uneven p orbitals, which aren't counted, often outweigh it.", "At Zr1 and Zr2, a coarser mesh of k-points may change the gradient by up to a quarter, or by 0.04 × 10²¹ V/m² where it is small.", "Where the asymmetry is near 1, Vzz's sign and axis say little."]}, "run_times": {"this_property": ["r²SCAN single point with electric field gradients, 2 runs (44 atoms): 77 s (96 k-points) and 1.9 min (160 k-points) on 16 vCPUs (AMD EPYC).", "r²SCAN single point (44 atoms, 150 k-points): 2.5 min on 16 vCPUs (AMD EPYC).", "Together these used 92 vCPU-minutes."]}}